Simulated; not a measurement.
{"formula": "Na3Sn2ClF6", "space_group": "R-3c", "property": "Bader charges", "method": {"name": "r²SCAN, with Bader's analysis of the density", "program": "our DFT code", "known_error": "In our tests on over 100 crystals, our DFT code's and VASP's mean charges of an element differed by 0.01 e in the median, and by about 0.3 e at most, in perchlorates, where our DFT code's match a calculation with all the electrons."}, "notes": ["A Bader charge is not an oxidation state: in a salt it's usually smaller, and in an alloy it also counts how the atoms share the space.", "Our own script averages the atoms' charges, and gives any maximum of the density on a bond between two like atoms of a non-metal or metalloid to those atoms.", "The values leave out spin–orbit coupling.", "The remaining notes are on the crystal's structure and ground state.", "The gap of a halide in r²SCAN is typically 25 to 35% too narrow, by our tests."], "values": {"mean_charges_e": {"Na": 0.9, "Sn": 1.51, "Cl": -0.81, "F": -0.82}, "mean_basin_volumes_Å3": {"Na": 8.2, "Sn": 25.2, "Cl": 32.3, "F": 16.0}}, "structure": {"cell": {"a": 5.722, "c": 42.993}, "sites": [["Na", "6b", 0, 0, 0], ["Na", "12c", 0, 0, 0.1844], ["Sn", "12c", 0, 0, 0.1081], ["Cl", "6a", 0, 0, 0.25], ["F", "36f", 0.0434, 0.418, 0.3069]], "relaxed_in": "r²SCAN", "starting_structure": "a calculated one from the Materials Cloud three-dimensional crystals database, as copied in the data set Massive Atomic Diversity"}, "ground_state": {"method": "r²SCAN", "program": "our DFT code", "energy_above_hull_meV_per_atom": 0, "magnetic_order": "none"}, "run_times": {"this_property": ["Our DFT code, r²SCAN single point with Bader charges (24 atoms, 100 k-points): 24 s on 4 vCPUs (AMD EPYC)."]}}